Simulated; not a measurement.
{"material": "amorphous Be₀.₇La₀.₃O₁.₁₅ on GaN", "family": "amorphous insulators on GaN and silicon carbide", "design": {"channel": "GaN", "host": "Be", "guest": "La", "share": 0.3, "nitrogen": 0}, "what": "one periodic stack of amorphous Be₀.₇La₀.₃O₁.₁₅ and GaN(0001), with two interfaces", "formula": "Be42Ga120La18H18N120O78", "method": "Quenched from the melt with the learned potential PET-MAD, and partly relaxed in r²SCAN with the channel's inner planes held. The barriers use this stack's line-up, HSE06 edges for the channel, and dielectric-dependent PBE0 edges for the vibrating glass. The channel is two mirrored halves, whose backs are capped with hydrogen and face each other across a gap.", "check_against_measurements": {"summary": "Barriers for holes were compared with 18 photoemission values from three groups, mostly of simple oxides on GaN. A change of insulator within one group's values was 0.63 eV off, against 1.03 eV for predicting no change, but among the metal oxides alone it was hardly better than predicting no change. Barriers for electrons failed the same check (1.6 eV off, no better than no change), and oxynitrides, the interface's own dipole and the other properties are unchecked.", "properties": {"barrier for holes": {"bar": "missed, with an error in a change of 0.63 eV, where 0.5 was allowed and predicting no change gives 1.03", "least_change_taken_as_resolved": "0.65 eV"}}, "failed": {"barrier for electrons": "an error in a change of 1.63 eV, against a bar of 0.50 and 1.60 for predicting no change"}}, "known_limit": "Against 12 measured cases on GaN and SiC, ten of this method's conduction edges were within about 0.8 eV, as often high as low. MgO's was about 3 eV too low, and that of an oxide of Al and Ti 1.5 eV too high. So a change in the barrier for electrons between insulators was no better than predicting none.", "caveats": ["By our own rule, a cell is partly crystallised if its cations' strongest Bragg peak is over half a perfect crystal's. Glassy ones have 0.15 to 0.4 of it, and some lie between.", "The hybrid's gaps of these glasses can miss those of real films by about 2 eV either way. Silica's is 9.9 eV against a measured 8.9 (Afanas'ev and Stesmans, 2000), and MgO's barriers on GaN are 2.3 eV for holes and 0.1 for electrons, against a measured 1.2 and 2.8 (Supardan and colleagues, 2019)."], "quench_ps": 14.4, "partly_crystallised": false, "strongest_bragg_peak_of_the_cations": 0.161, "barriers_ev": {"electrons": 2.165, "holes": 1.258}, "r2scan_gap_at_one_k_point_ev": 2.367, "largest_force_left_ev_angstrom": 0.067, "structure_from_learned_potential": {"lattice_angstrom": [[9.567, 5.524, 0.0], [-9.567, 5.524, 0.0], [0.0, 0.0, 45.147]], "sites_fractional": [["Ga", 0.9973, 0.5046, 0.6178], ["Ga", 0.1637, 0.8418, 0.6215], ["Ga", 0.0005, 0.0057, 0.6226], ["Ga", 0.167, 0.3372, 0.6197], ["Ga", 0.322, 0.6655, 0.6222], ["Ga", 0.3315, 0.1701, 0.6205], ["Ga", 0.4981, 0.5066, 0.6207], ["Ga", 0.6654, 0.8355, 0.6228], ["Ga", 0.491, 0.9898, 0.6232], ["Ga", 0.6584, 0.3267, 0.6206], ["Ga", 0.8256, 0.6707, 0.6233], ["Ga", 0.8394, 0.1692, 0.6193], ["N", 0.1622, 0.6747, 0.6065], ["N", 0.335, 0.0041, 0.6073], ["N", 0.1655, 0.1683, 0.6064], ["N", 0.3306, 0.5048, 0.6069], ["N", 0.4951, 0.8283, 0.608], ["N", 0.4973, 0.3372, 0.6072], ["N", 0.6645, 0.6705, 0.6066], ["N", 0.8329, 0.0, 0.6075], ["N", 0.6636, 0.1601, 0.6087], ["N", 0.8244, 0.5002, 0.6084], ["N", 0.993, 0.835, 0.6081], ["N", 0.0005, 0.338, 0.6053], ["Ga", 0.1671, 0.6684, 0.5635], ["Ga", 0.3338, 0.0003, 0.5641], ["Ga", 0.1662, 0.1664, 0.5636], ["Ga", 0.3334, 0.5012, 0.5638], ["Ga", 0.4998, 0.8325, 0.5646], ["Ga", 0.4993, 0.3339, 0.5638], ["Ga", 0.6668, 0.6674, 0.564], ["Ga", 0.8333, 0.9989, 0.5641], ["Ga", 0.6657, 0.1649, 0.5644], ["Ga", 0.8314, 0.5006, 0.5642], ["Ga", 0.9985, 0.8332, 0.5645], ["Ga", 0.0003, 0.3335, 0.5628], ["N", 0.0, 0.5, 0.5498], ["N", 0.1667, 0.8333, 0.5498], ["N", 0.0, 0.0, 0.5498], ["N", 0.1667, 0.3333, 0.5498], ["N", 0.3333, 0.6667, 0.5498], ["N", 0.3333, 0.1667, 0.5498], ["N", 0.5, 0.5, 0.5498], ["N", 0.6667, 0.8333, 0.5498], ["N", 0.5, 0.0, 0.5498], ["N", 0.6667, 0.3333, 0.5498], ["N", 0.8333, 0.6667, 0.5498], ["N", 0.8333, 0.1667, 0.5498], ["Ga", 0.0, 0.5, 0.5064], ["Ga", 0.1667, 0.8333, 0.5064], ["Ga", 0.0, 0.0, 0.5064], ["Ga", 0.1667, 0.3333, 0.5064], ["Ga", 0.3333, 0.6667, 0.5064], ["Ga", 0.3333, 0.1667, 0.5064], ["Ga", 0.5, 0.5, 0.5064], ["Ga", 0.6667, 0.8333, 0.5064], ["Ga", 0.5, 0.0, 0.5064], ["Ga", 0.6667, 0.3333, 0.5064], ["Ga", 0.8333, 0.6667, 0.5064], ["Ga", 0.8333, 0.1667, 0.5064], ["N", 0.1667, 0.6667, 0.4922], ["N", 0.3333, 1.0, 0.4922], ["N", 0.1667, 0.1667, 0.4922], ["N", 0.3333, 0.5, 0.4922], ["N", 0.5, 0.8333, 0.4922], ["N", 0.5, 0.3333, 0.4922], ["N", 0.6667, 0.6667, 0.4922], ["N", 0.8333, 1.0, 0.4922], ["N", 0.6667, 0.1667, 0.4922], ["N", 0.8333, 0.5, 0.4922], ["N", 0.0, 0.8333, 0.4922], ["N", 1.0, 0.3333, 0.4922], ["Ga", 0.1667, 0.6667, 0.4489], ["Ga", 0.3333, 1.0, 0.4489], ["Ga", 0.1667, 0.1667, 0.4489], ["Ga", 0.3333, 0.5, 0.4489], ["Ga", 0.5, 0.8333, 0.4489], ["Ga", 0.5, 0.3333, 0.4489], ["Ga", 0.6667, 0.6667, 0.4489], ["Ga", 0.8333, 1.0, 0.4489], ["Ga", 0.6667, 0.1667, 0.4489], ["Ga", 0.8333, 0.5, 0.4489], ["Ga", 0.0, 0.8333, 0.4489], ["Ga", 1.0, 0.3333, 0.4489], ["N", 0.0, 0.5, 0.4347], ["N", 0.1667, 0.8333, 0.4347], ["N", 0.0, 0.0, 0.4347], ["N", 0.1667, 0.3333, 0.4347], ["N", 0.3333, 0.6667, 0.4347], ["N", 0.3333, 0.1667, 0.4347], ["N", 0.5, 0.5, 0.4347], ["N", 0.6667, 0.8333, 0.4347], ["N", 0.5, 0.0, 0.4347], ["N", 0.6667, 0.3333, 0.4347], ["N", 0.8333, 0.6667, 0.4347], ["N", 0.8333, 0.1667, 0.4347], ["Ga", 0.0, 0.5, 0.3914], ["Ga", 0.1667, 0.8333, 0.3914], ["Ga", 0.0, 0.0, 0.3914], ["Ga", 0.1667, 0.3333, 0.3914], ["Ga", 0.3333, 0.6667, 0.3914], ["Ga", 0.3333, 0.1667, 0.3914], ["Ga", 0.5, 0.5, 0.3914], ["Ga", 0.6667, 0.8333, 0.3914], ["Ga", 0.5, 0.0, 0.3914], ["Ga", 0.6667, 0.3333, 0.3914], ["Ga", 0.8333, 0.6667, 0.3914], ["Ga", 0.8333, 0.1667, 0.3914], ["N", 0.1667, 0.6667, 0.3772], ["N", 0.3333, 1.0, 0.3772], ["N", 0.1667, 0.1667, 0.3772], ["N", 0.3333, 0.5, 0.3772], ["N", 0.5, 0.8333, 0.3772], ["N", 0.5, 0.3333, 0.3772], ["N", 0.6667, 0.6667, 0.3772], ["N", 0.8333, 1.0, 0.3772], ["N", 0.6667, 0.1667, 0.3772], ["N", 0.8333, 0.5, 0.3772], ["N", 0.0, 0.8333, 0.3772], ["N", 1.0, 0.3333, 0.3772], ["H", 0.3333, 1.0, 0.3546], ["H", 0.1667, 0.1667, 0.3546], ["H", 0.3333, 0.5, 0.3546], ["H", 0.5, 0.8333, 0.3546], ["H", 0.6667, 0.6667, 0.3546], ["H", 0.6667, 0.1667, 0.3546], ["H", 0.8333, 0.5, 0.3546], ["H", 0.0, 0.8333, 0.3546], ["H", 1.0, 0.3333, 0.3546], ["Ga", 0.0081, 0.4992, 0.9977], ["Ga", 0.1642, 0.8234, 0.9998], ["Ga", 0.0054, 0.9968, 0.0023], ["Ga", 0.1697, 0.3313, 0.0013], ["Ga", 0.3343, 0.6644, 0.0004], ["Ga", 0.3343, 0.1709, 0.0], ["Ga", 0.5037, 0.497, 0.0022], ["Ga", 0.6646, 0.8301, 0.9999], ["Ga", 0.4997, 0.0002, 0.9996], ["Ga", 0.6709, 0.3306, 0.0028], ["Ga", 0.8304, 0.6597, 0.9992], ["Ga", 0.8361, 0.1644, 0.9987], ["N", 0.1694, 0.6626, 0.0151], ["N", 0.3306, 0.9993, 0.0123], ["N", 0.1692, 0.1663, 0.0161], ["N", 0.3364, 0.5, 0.0142], ["N", 0.4997, 0.8329, 0.0143], ["N", 0.5016, 0.3294, 0.0157], ["N", 0.6677, 0.6666, 0.0145], ["N", 0.8339, 0.9957, 0.0134], ["N", 0.6681, 0.1611, 0.0143], ["N", 0.8414, 0.499, 0.0141], ["N", 0.9985, 0.825, 0.0139], ["N", 0.002, 0.3313, 0.0133], ["Ga", 0.1666, 0.6656, 0.0577], ["Ga", 0.3328, 0.0001, 0.0568], ["Ga", 0.1675, 0.1671, 0.0584], ["Ga", 0.3336, 0.5004, 0.0577], ["Ga", 0.5, 0.8334, 0.0575], ["Ga", 0.4997, 0.3324, 0.0583], ["Ga", 0.6674, 0.6673, 0.0577], ["Ga", 0.8332, 0.9998, 0.0571], ["Ga", 0.6669, 0.1655, 0.0576], ["Ga", 0.8355, 0.5007, 0.0573], ["Ga", 0.9997, 0.8315, 0.0574], ["Ga", 0.9999, 0.3336, 0.057], ["N", 0.0, 0.5, 0.0717], ["N", 0.1667, 0.8333, 0.0717], ["N", 0.0, 0.0, 0.0717], ["N", 0.1667, 0.3333, 0.0717], ["N", 0.3333, 0.6667, 0.0717], ["N", 0.3333, 0.1667, 0.0717], ["N", 0.5, 0.5, 0.0717], ["N", 0.6667, 0.8333, 0.0717], ["N", 0.5, 0.0, 0.0717], ["N", 0.6667, 0.3333, 0.0717], ["N", 0.8333, 0.6667, 0.0717], ["N", 0.8333, 0.1667, 0.0717], ["Ga", 0.0, 0.5, 0.1151], ["Ga", 0.1667, 0.8333, 0.1151], ["Ga", 0.0, 0.0, 0.1151], ["Ga", 0.1667, 0.3333, 0.1151], ["Ga", 0.3333, 0.6667, 0.1151], ["Ga", 0.3333, 0.1667, 0.1151], ["Ga", 0.5, 0.5, 0.1151], ["Ga", 0.6667, 0.8333, 0.1151], ["Ga", 0.5, 0.0, 0.1151], ["Ga", 0.6667, 0.3333, 0.1151], ["Ga", 0.8333, 0.6667, 0.1151], ["Ga", 0.8333, 0.1667, 0.1151], ["N", 0.1667, 0.6667, 0.1292], ["N", 0.3333, 1.0, 0.1292], ["N", 0.1667, 0.1667, 0.1292], ["N", 0.3333, 0.5, 0.1292], ["N", 0.5, 0.8333, 0.1292], ["N", 0.5, 0.3333, 0.1292], ["N", 0.6667, 0.6667, 0.1292], ["N", 0.8333, 1.0, 0.1292], ["N", 0.6667, 0.1667, 0.1292], ["N", 0.8333, 0.5, 0.1292], ["N", 0.0, 0.8333, 0.1292], ["N", 1.0, 0.3333, 0.1292], ["Ga", 0.1667, 0.6667, 0.1726], ["Ga", 0.3333, 1.0, 0.1726], ["Ga", 0.1667, 0.1667, 0.1726], ["Ga", 0.3333, 0.5, 0.1726], ["Ga", 0.5, 0.8333, 0.1726], ["Ga", 0.5, 0.3333, 0.1726], ["Ga", 0.6667, 0.6667, 0.1726], ["Ga", 0.8333, 1.0, 0.1726], ["Ga", 0.6667, 0.1667, 0.1726], ["Ga", 0.8333, 0.5, 0.1726], ["Ga", 0.0, 0.8333, 0.1726], ["Ga", 1.0, 0.3333, 0.1726], ["N", 0.0, 0.5, 0.1868], ["N", 0.1667, 0.8333, 0.1868], ["N", 0.0, 0.0, 0.1868], ["N", 0.1667, 0.3333, 0.1868], ["N", 0.3333, 0.6667, 0.1868], ["N", 0.3333, 0.1667, 0.1868], ["N", 0.5, 0.5, 0.1868], ["N", 0.6667, 0.8333, 0.1868], ["N", 0.5, 0.0, 0.1868], ["N", 0.6667, 0.3333, 0.1868], ["N", 0.8333, 0.6667, 0.1868], ["N", 0.8333, 0.1667, 0.1868], ["Ga", 0.0, 0.5, 0.2301], ["Ga", 0.1667, 0.8333, 0.2301], ["Ga", 0.0, 0.0, 0.2301], ["Ga", 0.1667, 0.3333, 0.2301], ["Ga", 0.3333, 0.6667, 0.2301], ["Ga", 0.3333, 0.1667, 0.2301], ["Ga", 0.5, 0.5, 0.2301], ["Ga", 0.6667, 0.8333, 0.2301], ["Ga", 0.5, 0.0, 0.2301], ["Ga", 0.6667, 0.3333, 0.2301], ["Ga", 0.8333, 0.6667, 0.2301], ["Ga", 0.8333, 0.1667, 0.2301], ["N", 0.1667, 0.6667, 0.2443], ["N", 0.3333, 1.0, 0.2443], ["N", 0.1667, 0.1667, 0.2443], ["N", 0.3333, 0.5, 0.2443], ["N", 0.5, 0.8333, 0.2443], ["N", 0.5, 0.3333, 0.2443], ["N", 0.6667, 0.6667, 0.2443], ["N", 0.8333, 1.0, 0.2443], ["N", 0.6667, 0.1667, 0.2443], ["N", 0.8333, 0.5, 0.2443], ["N", 0.0, 0.8333, 0.2443], ["N", 1.0, 0.3333, 0.2443], ["H", 0.3333, 1.0, 0.2669], ["H", 0.1667, 0.1667, 0.2669], ["H", 0.3333, 0.5, 0.2669], ["H", 0.5, 0.8333, 0.2669], ["H", 0.6667, 0.6667, 0.2669], ["H", 0.6667, 0.1667, 0.2669], ["H", 0.8333, 0.5, 0.2669], ["H", 0.0, 0.8333, 0.2669], ["H", 1.0, 0.3333, 0.2669], ["O", 0.3482, 0.6914, 0.9582], ["La", 0.6819, 0.6278, 0.7738], ["Be", 0.9864, 0.89, 0.7762], ["Be", 0.1175, 0.1425, 0.8815], ["O", 0.7981, 0.6476, 0.8256], ["Be", 0.9944, 0.5076, 0.8004], ["Be", 0.1299, 0.6697, 0.8411], ["O", 0.4257, 0.0246, 0.8109], ["O", 0.2689, 0.1901, 0.8657], ["Be", 0.0438, 0.2001, 0.6739], ["Be", 0.4794, 0.2592, 0.6755], ["Be", 0.7534, 0.0604, 0.8046], ["O", 0.0158, 0.9796, 0.8677], ["Be", 0.1199, 0.2013, 0.741], ["O", 0.991, 0.6321, 0.8625], ["Be", 0.637, 0.6763, 0.6735], ["Be", 0.0199, 0.1161, 0.8009], ["O", 0.4195, 0.4619, 0.7811], ["O", 0.8398, 0.1619, 0.958], ["O", 0.9534, 0.946, 0.8054], ["O", 0.0904, 0.267, 0.8685], ["O", 0.3298, 0.1802, 0.6623], ["O", 0.6647, 0.4556, 0.9158], ["O", 0.9921, 0.4933, 0.6585], ["O", 0.1719, 0.5561, 0.8496], ["O", 0.5108, 0.4692, 0.9619], ["Be", 0.4908, 0.8358, 0.9562], ["La", 0.6592, 0.1008, 0.6929], ["O", 0.5434, 0.7324, 0.7606], ["O", 0.8741, 0.8128, 0.7522], ["Be", 0.2793, 0.6719, 0.8746], ["Be", 0.1531, 0.1595, 0.9498], ["O", 0.9061, 0.1768, 0.81], ["O", 0.0799, 0.7005, 0.6991], ["O", 0.1679, 0.3377, 0.6603], ["O", 0.6768, 0.8327, 0.6636], ["O", 0.3333, 0.4559, 0.8381], ["Be", 0.2732, 0.0782, 0.7319], ["Be", 0.1799, 0.0447, 0.673], ["O", 0.2501, 0.8069, 0.859], ["O", 0.6566, 0.2222, 0.8526], ["La", 0.7852, 0.8511, 0.8464], ["O", 0.9094, 0.2844, 0.7506], ["O", 0.4705, 0.942, 0.6639], ["La", 0.9099, 0.3157, 0.8546], ["O", 0.1295, 0.893, 0.7767], ["Be", 0.2141, 0.2868, 0.8451], ["O", 0.3711, 0.4129, 0.9147], ["O", 0.1755, 0.6816, 0.7547], ["O", 0.4097, 0.0759, 0.7373], ["O", 0.2897, 0.5301, 0.7474], ["O", 0.5065, 0.5337, 0.6611], ["Be", 0.4722, 0.6035, 0.8535], ["O", 0.0824, 0.8277, 0.903], ["O", 0.1241, 0.5146, 0.7104], ["O", 0.5898, 0.577, 0.8696], ["O", 0.3209, 0.1908, 0.9576], ["Be", 0.2637, 0.6278, 0.7275], ["Be", 0.0502, 0.6088, 0.7282], ["O", 0.4639, 0.0957, 0.8996], ["O", 0.8921, 0.5206, 0.739], ["O", 0.7936, 0.6737, 0.6645], ["O", 0.192, 0.6613, 0.9069], ["La", 0.5798, 0.6321, 0.9187], ["O", 0.0354, 0.0529, 0.6639], ["O", 0.0394, 0.0133, 0.9628], ["Be", 0.2022, 0.5591, 0.7738], ["La", 0.762, 0.4896, 0.6947], ["O", 0.5691, 0.6415, 0.8205], ["La", 0.4443, 0.9048, 0.7717], ["O", 0.6721, 0.3359, 0.9627], ["La", 0.4974, 0.3197, 0.8788], ["Be", 0.9769, 0.8642, 0.891], ["Be", 0.6514, 0.4584, 0.9515], ["La", 0.14, 0.3973, 0.9164], ["O", 0.0699, 0.6693, 0.8081], ["O", 0.3245, 0.6406, 0.7975], ["Be", 0.4471, 0.4656, 0.815], ["La", 0.1855, 0.0035, 0.8284], ["La", 0.8546, 0.9919, 0.9302], ["O", 0.6851, 0.0756, 0.776], ["O", 0.716, 0.0269, 0.8953], ["O", 0.076, 0.4372, 0.7908], ["O", 0.0233, 0.1583, 0.7669], ["Be", 0.5254, 0.2451, 0.7349], ["O", 0.6293, 0.826, 0.9582], ["O", 0.1637, 0.9004, 0.6595], ["O", 0.1564, 0.9876, 0.708], ["O", 0.1659, 0.7899, 0.9594], ["O", 0.4132, 0.7544, 0.7125], ["O", 0.8775, 0.3314, 0.7009], ["O", 0.5336, 0.3357, 0.7634], ["Be", 0.6421, 0.5612, 0.8373], ["O", 0.8236, 0.7925, 0.9011], ["O", 0.2781, 0.6666, 0.6625], ["Be", 0.8306, 0.3552, 0.7359], ["Be", 0.1375, 0.8514, 0.6917], ["O", 0.9077, 0.3685, 0.9043], ["Be", 0.4043, 0.5944, 0.7733], ["O", 0.5438, 0.4012, 0.8264], ["Be", 0.396, 0.7937, 0.6791], ["O", 0.0585, 0.5214, 0.9572], ["O", 0.8873, 0.1927, 0.6599], ["Be", 0.2615, 0.5403, 0.8252], ["O", 0.5039, 0.3345, 0.7051], ["Be", 0.8002, 0.1181, 0.7512], ["Be", 0.3634, 0.3568, 0.9475], ["O", 0.6228, 0.2877, 0.6614], ["Be", 0.9349, 0.3452, 0.6704], ["O", 0.6653, 0.9509, 0.8269], ["Be", 0.1296, 0.7427, 0.8835], ["O", 0.1046, 0.1469, 0.9163], ["La", 0.9162, 0.5822, 0.9223], ["O", 0.271, 0.2229, 0.7423], ["O", 0.8567, 0.443, 0.8168], ["O", 0.7611, 0.0178, 0.7244], ["Be", 0.3923, 0.3294, 0.7641], ["O", 0.199, 0.3217, 0.9609], ["La", 0.2798, 0.9885, 0.931], ["La", 0.6206, 0.2584, 0.8026], ["O", 0.4915, 0.9774, 0.9579], ["La", 0.3373, 0.4191, 0.6981], ["La", 0.8655, 0.9002, 0.7058], ["Be", 0.1183, 0.7513, 0.7782], ["Be", 0.5358, 0.7306, 0.7265], ["Be", 0.9874, 0.2779, 0.7805], ["O", 0.6233, 0.6747, 0.7102], ["O", 0.1683, 0.1937, 0.8159], ["La", 0.5174, 0.9717, 0.861], ["Be", 0.9011, 0.5958, 0.8326], ["O", 0.7877, 0.62, 0.9597], ["O", 0.6721, 0.2606, 0.7297], ["La", 0.6874, 0.1935, 0.9259], ["Be", 0.1977, 0.6709, 0.9469], ["Be", 0.0103, 0.3423, 0.7192], ["O", 0.4342, 0.7009, 0.8729], ["O", 0.0696, 0.2363, 0.7105], ["Be", 0.1225, 0.5973, 0.6799]]}, "structure_after_r2scan": {"lattice_angstrom": [[9.567, 5.524, 0.0], [-9.567, 5.524, 0.0], [0.0, 0.0, 45.147]], "sites_fractional": [["Ga", 0.9979, 0.5052, 0.6178], ["Ga", 0.1642, 0.8423, 0.6216], ["Ga", 0.001, 0.0062, 0.6225], ["Ga", 0.1674, 0.3378, 0.6198], ["Ga", 0.3224, 0.6663, 0.6222], ["Ga", 0.3318, 0.1706, 0.6207], ["Ga", 0.4984, 0.5071, 0.6207], ["Ga", 0.665, 0.8352, 0.6229], ["Ga", 0.4911, 0.9901, 0.623], ["Ga", 0.6591, 0.3282, 0.6207], ["Ga", 0.8262, 0.6713, 0.6235], ["Ga", 0.8398, 0.1699, 0.6193], ["N", 0.1627, 0.6753, 0.6065], ["N", 0.3352, 0.0048, 0.6072], ["N", 0.1659, 0.1689, 0.6064], ["N", 0.3309, 0.5056, 0.6069], ["N", 0.4952, 0.8288, 0.6078], ["N", 0.4975, 0.3375, 0.6072], ["N", 0.665, 0.6709, 0.6066], ["N", 0.8331, 0.0004, 0.6075], ["N", 0.6638, 0.1611, 0.6087], ["N", 0.8252, 0.5011, 0.6083], ["N", 0.9936, 0.8356, 0.6081], ["N", 0.001, 0.3387, 0.6052], ["Ga", 0.1672, 0.6687, 0.5636], ["Ga", 0.3341, 0.0006, 0.5641], ["Ga", 0.1664, 0.1665, 0.5637], ["Ga", 0.3333, 0.5013, 0.5639], ["Ga", 0.4997, 0.8324, 0.5646], ["Ga", 0.4993, 0.3341, 0.5639], ["Ga", 0.667, 0.6677, 0.5641], ["Ga", 0.8333, 0.999, 0.5642], ["Ga", 0.6657, 0.165, 0.5645], ["Ga", 0.8314, 0.5009, 0.5643], ["Ga", 0.9986, 0.8333, 0.5646], ["Ga", 0.0006, 0.3338, 0.5629], ["N", 0.0, 0.5, 0.5498], ["N", 0.1667, 0.8333, 0.5498], ["N", 0.0, 0.0, 0.5498], ["N", 0.1667, 0.3333, 0.5498], ["N", 0.3333, 0.6667, 0.5498], ["N", 0.3333, 0.1667, 0.5498], ["N", 0.5, 0.5, 0.5498], ["N", 0.6667, 0.8333, 0.5498], ["N", 0.5, 0.0, 0.5498], ["N", 0.6667, 0.3333, 0.5498], ["N", 0.8333, 0.6667, 0.5498], ["N", 0.8333, 0.1667, 0.5498], ["Ga", 0.0, 0.5, 0.5064], ["Ga", 0.1667, 0.8333, 0.5064], ["Ga", 0.0, 0.0, 0.5064], ["Ga", 0.1667, 0.3333, 0.5064], ["Ga", 0.3333, 0.6667, 0.5064], ["Ga", 0.3333, 0.1667, 0.5064], ["Ga", 0.5, 0.5, 0.5064], ["Ga", 0.6667, 0.8333, 0.5064], ["Ga", 0.5, 0.0, 0.5064], ["Ga", 0.6667, 0.3333, 0.5064], ["Ga", 0.8333, 0.6667, 0.5064], ["Ga", 0.8333, 0.1667, 0.5064], ["N", 0.1667, 0.6667, 0.4922], ["N", 0.3333, 1.0, 0.4922], ["N", 0.1667, 0.1667, 0.4922], ["N", 0.3333, 0.5, 0.4922], ["N", 0.5, 0.8333, 0.4922], ["N", 0.5, 0.3333, 0.4922], ["N", 0.6667, 0.6667, 0.4922], ["N", 0.8333, 1.0, 0.4922], ["N", 0.6667, 0.1667, 0.4922], ["N", 0.8333, 0.5, 0.4922], ["N", 0.0, 0.8333, 0.4922], ["N", 1.0, 0.3333, 0.4922], ["Ga", 0.1667, 0.6667, 0.4489], ["Ga", 0.3333, 1.0, 0.4489], ["Ga", 0.1667, 0.1667, 0.4489], ["Ga", 0.3333, 0.5, 0.4489], ["Ga", 0.5, 0.8333, 0.4489], ["Ga", 0.5, 0.3333, 0.4489], ["Ga", 0.6667, 0.6667, 0.4489], ["Ga", 0.8333, 1.0, 0.4489], ["Ga", 0.6667, 0.1667, 0.4489], ["Ga", 0.8333, 0.5, 0.4489], ["Ga", 0.0, 0.8333, 0.4489], ["Ga", 1.0, 0.3333, 0.4489], ["N", 0.0, 0.5, 0.4347], ["N", 0.1667, 0.8333, 0.4347], ["N", 0.0, 0.0, 0.4347], ["N", 0.1667, 0.3333, 0.4347], ["N", 0.3333, 0.6667, 0.4347], ["N", 0.3333, 0.1667, 0.4347], ["N", 0.5, 0.5, 0.4347], ["N", 0.6667, 0.8333, 0.4347], ["N", 0.5, 0.0, 0.4347], ["N", 0.6667, 0.3333, 0.4347], ["N", 0.8333, 0.6667, 0.4347], ["N", 0.8333, 0.1667, 0.4347], ["Ga", 0.0, 0.5, 0.3914], ["Ga", 0.1667, 0.8333, 0.3914], ["Ga", 0.0, 0.0, 0.3914], ["Ga", 0.1667, 0.3333, 0.3914], ["Ga", 0.3333, 0.6667, 0.3914], ["Ga", 0.3333, 0.1667, 0.3914], ["Ga", 0.5, 0.5, 0.3914], ["Ga", 0.6667, 0.8333, 0.3914], ["Ga", 0.5, 0.0, 0.3914], ["Ga", 0.6667, 0.3333, 0.3914], ["Ga", 0.8333, 0.6667, 0.3914], ["Ga", 0.8333, 0.1667, 0.3914], ["N", 0.1667, 0.6667, 0.3772], ["N", 0.3333, 1.0, 0.3772], ["N", 0.1667, 0.1667, 0.3772], ["N", 0.3333, 0.5, 0.3772], ["N", 0.5, 0.8333, 0.3772], ["N", 0.5, 0.3333, 0.3772], ["N", 0.6667, 0.6667, 0.3772], ["N", 0.8333, 1.0, 0.3772], ["N", 0.6667, 0.1667, 0.3772], ["N", 0.8333, 0.5, 0.3772], ["N", 0.0, 0.8333, 0.3772], ["N", 1.0, 0.3333, 0.3772], ["H", 0.3333, 1.0, 0.3546], ["H", 0.1667, 0.1667, 0.3546], ["H", 0.3333, 0.5, 0.3546], ["H", 0.5, 0.8333, 0.3546], ["H", 0.6667, 0.6667, 0.3546], ["H", 0.6667, 0.1667, 0.3546], ["H", 0.8333, 0.5, 0.3546], ["H", 0.0, 0.8333, 0.3546], ["H", 1.0, 0.3333, 0.3546], ["Ga", 0.0092, 0.4997, 0.9975], ["Ga", 0.1657, 0.824, 0.9997], ["Ga", 0.0063, 0.9978, 0.0023], ["Ga", 0.1705, 0.3319, 0.0009], ["Ga", 0.3354, 0.6646, 0.0004], ["Ga", 0.3355, 0.1717, 0.0001], ["Ga", 0.5052, 0.4976, 0.0019], ["Ga", 0.6663, 0.8304, 0.9997], ["Ga", 0.5015, 0.0007, 0.9996], ["Ga", 0.6717, 0.3306, 0.0029], ["Ga", 0.8318, 0.6593, 0.9991], ["Ga", 0.8365, 0.164, 0.9986], ["N", 0.1706, 0.663, 0.0151], ["N", 0.3322, 0.9999, 0.0123], ["N", 0.1706, 0.1675, 0.016], ["N", 0.3378, 0.5002, 0.0141], ["N", 0.5012, 0.8331, 0.0143], ["N", 0.5026, 0.3303, 0.0158], ["N", 0.6693, 0.667, 0.0144], ["N", 0.8348, 0.9959, 0.0136], ["N", 0.6693, 0.1614, 0.0145], ["N", 0.8425, 0.4989, 0.0142], ["N", 0.9999, 0.8257, 0.0138], ["N", 0.0028, 0.3315, 0.0132], ["Ga", 0.1667, 0.6657, 0.0576], ["Ga", 0.3331, 0.0002, 0.0567], ["Ga", 0.1676, 0.1673, 0.0583], ["Ga", 0.3338, 0.5004, 0.0575], ["Ga", 0.5001, 0.8333, 0.0574], ["Ga", 0.4998, 0.3325, 0.0583], ["Ga", 0.6676, 0.6674, 0.0575], ["Ga", 0.833, 0.9996, 0.0571], ["Ga", 0.6671, 0.1654, 0.0575], ["Ga", 0.8359, 0.5008, 0.0572], ["Ga", 0.9997, 0.8315, 0.0572], ["Ga", 0.0, 0.3336, 0.0568], ["N", 0.0, 0.5, 0.0717], ["N", 0.1667, 0.8333, 0.0717], ["N", 0.0, 0.0, 0.0717], ["N", 0.1667, 0.3333, 0.0717], ["N", 0.3333, 0.6667, 0.0717], ["N", 0.3333, 0.1667, 0.0717], ["N", 0.5, 0.5, 0.0717], ["N", 0.6667, 0.8333, 0.0717], ["N", 0.5, 0.0, 0.0717], ["N", 0.6667, 0.3333, 0.0717], ["N", 0.8333, 0.6667, 0.0717], ["N", 0.8333, 0.1667, 0.0717], ["Ga", 0.0, 0.5, 0.1151], ["Ga", 0.1667, 0.8333, 0.1151], ["Ga", 0.0, 0.0, 0.1151], ["Ga", 0.1667, 0.3333, 0.1151], ["Ga", 0.3333, 0.6667, 0.1151], ["Ga", 0.3333, 0.1667, 0.1151], ["Ga", 0.5, 0.5, 0.1151], ["Ga", 0.6667, 0.8333, 0.1151], ["Ga", 0.5, 0.0, 0.1151], ["Ga", 0.6667, 0.3333, 0.1151], ["Ga", 0.8333, 0.6667, 0.1151], ["Ga", 0.8333, 0.1667, 0.1151], ["N", 0.1667, 0.6667, 0.1292], ["N", 0.3333, 1.0, 0.1292], ["N", 0.1667, 0.1667, 0.1292], ["N", 0.3333, 0.5, 0.1292], ["N", 0.5, 0.8333, 0.1292], ["N", 0.5, 0.3333, 0.1292], ["N", 0.6667, 0.6667, 0.1292], ["N", 0.8333, 1.0, 0.1292], ["N", 0.6667, 0.1667, 0.1292], ["N", 0.8333, 0.5, 0.1292], ["N", 0.0, 0.8333, 0.1292], ["N", 1.0, 0.3333, 0.1292], ["Ga", 0.1667, 0.6667, 0.1726], ["Ga", 0.3333, 1.0, 0.1726], ["Ga", 0.1667, 0.1667, 0.1726], ["Ga", 0.3333, 0.5, 0.1726], ["Ga", 0.5, 0.8333, 0.1726], ["Ga", 0.5, 0.3333, 0.1726], ["Ga", 0.6667, 0.6667, 0.1726], ["Ga", 0.8333, 1.0, 0.1726], ["Ga", 0.6667, 0.1667, 0.1726], ["Ga", 0.8333, 0.5, 0.1726], ["Ga", 0.0, 0.8333, 0.1726], ["Ga", 1.0, 0.3333, 0.1726], ["N", 0.0, 0.5, 0.1868], ["N", 0.1667, 0.8333, 0.1868], ["N", 0.0, 0.0, 0.1868], ["N", 0.1667, 0.3333, 0.1868], ["N", 0.3333, 0.6667, 0.1868], ["N", 0.3333, 0.1667, 0.1868], ["N", 0.5, 0.5, 0.1868], ["N", 0.6667, 0.8333, 0.1868], ["N", 0.5, 0.0, 0.1868], ["N", 0.6667, 0.3333, 0.1868], ["N", 0.8333, 0.6667, 0.1868], ["N", 0.8333, 0.1667, 0.1868], ["Ga", 0.0, 0.5, 0.2301], ["Ga", 0.1667, 0.8333, 0.2301], ["Ga", 0.0, 0.0, 0.2301], ["Ga", 0.1667, 0.3333, 0.2301], ["Ga", 0.3333, 0.6667, 0.2301], ["Ga", 0.3333, 0.1667, 0.2301], ["Ga", 0.5, 0.5, 0.2301], ["Ga", 0.6667, 0.8333, 0.2301], ["Ga", 0.5, 0.0, 0.2301], ["Ga", 0.6667, 0.3333, 0.2301], ["Ga", 0.8333, 0.6667, 0.2301], ["Ga", 0.8333, 0.1667, 0.2301], ["N", 0.1667, 0.6667, 0.2443], ["N", 0.3333, 1.0, 0.2443], ["N", 0.1667, 0.1667, 0.2443], ["N", 0.3333, 0.5, 0.2443], ["N", 0.5, 0.8333, 0.2443], ["N", 0.5, 0.3333, 0.2443], ["N", 0.6667, 0.6667, 0.2443], ["N", 0.8333, 1.0, 0.2443], ["N", 0.6667, 0.1667, 0.2443], ["N", 0.8333, 0.5, 0.2443], ["N", 0.0, 0.8333, 0.2443], ["N", 1.0, 0.3333, 0.2443], ["H", 0.3333, 1.0, 0.2669], ["H", 0.1667, 0.1667, 0.2669], ["H", 0.3333, 0.5, 0.2669], ["H", 0.5, 0.8333, 0.2669], ["H", 0.6667, 0.6667, 0.2669], ["H", 0.6667, 0.1667, 0.2669], ["H", 0.8333, 0.5, 0.2669], ["H", 0.0, 0.8333, 0.2669], ["H", 1.0, 0.3333, 0.2669], ["O", 0.3498, 0.6916, 0.9583], ["La", 0.6843, 0.6296, 0.7736], ["Be", 0.9891, 0.8908, 0.7754], ["Be", 0.1208, 0.1431, 0.8813], ["O", 0.8007, 0.6473, 0.8251], ["Be", 0.9992, 0.5078, 0.8003], ["Be", 0.1318, 0.6698, 0.841], ["O", 0.4284, 0.0254, 0.8113], ["O", 0.2727, 0.1902, 0.8654], ["Be", 0.0454, 0.2006, 0.6737], ["Be", 0.4809, 0.2631, 0.6756], ["Be", 0.7563, 0.06, 0.8039], ["O", 0.0168, 0.9813, 0.8679], ["Be", 0.1231, 0.2008, 0.7405], ["O", 0.9947, 0.6358, 0.8621], ["Be", 0.6364, 0.6758, 0.6735], ["Be", 0.0223, 0.1151, 0.8004], ["O", 0.4217, 0.4628, 0.7803], ["O", 0.8365, 0.1569, 0.9582], ["O", 0.9537, 0.9451, 0.8045], ["O", 0.0947, 0.2677, 0.8682], ["O", 0.3308, 0.182, 0.6626], ["O", 0.6673, 0.4531, 0.9157], ["O", 0.9943, 0.4948, 0.6584], ["O", 0.1737, 0.5556, 0.849], ["O", 0.5132, 0.4693, 0.9617], ["Be", 0.4929, 0.8351, 0.9563], ["La", 0.6599, 0.1047, 0.6923], ["O", 0.546, 0.7337, 0.7603], ["O", 0.8775, 0.8124, 0.7511], ["Be", 0.2823, 0.6723, 0.8739], ["Be", 0.1541, 0.1615, 0.9497], ["O", 0.9087, 0.1764, 0.8093], ["O", 0.0807, 0.7012, 0.6992], ["O", 0.168, 0.3383, 0.6602], ["O", 0.6732, 0.8304, 0.6636], ["O", 0.335, 0.4554, 0.8374], ["Be", 0.2755, 0.0784, 0.7316], ["Be", 0.181, 0.0455, 0.6731], ["O", 0.2546, 0.8058, 0.8589], ["O", 0.658, 0.2235, 0.8528], ["La", 0.7878, 0.8509, 0.846], ["O", 0.9097, 0.2824, 0.7504], ["O", 0.4719, 0.944, 0.6636], ["La", 0.9109, 0.3116, 0.8544], ["O", 0.1318, 0.8932, 0.7761], ["Be", 0.2181, 0.286, 0.8447], ["O", 0.374, 0.4126, 0.9144], ["O", 0.177, 0.6812, 0.7544], ["O", 0.4118, 0.075, 0.7368], ["O", 0.2931, 0.5324, 0.7468], ["O", 0.5063, 0.5334, 0.661], ["Be", 0.4737, 0.602, 0.8533], ["O", 0.0876, 0.8308, 0.9026], ["O", 0.1265, 0.5154, 0.7101], ["O", 0.5925, 0.5763, 0.869], ["O", 0.3213, 0.1914, 0.9579], ["Be", 0.2667, 0.6296, 0.7269], ["Be", 0.0517, 0.6087, 0.7281], ["O", 0.4663, 0.0949, 0.8997], ["O", 0.8941, 0.5201, 0.7393], ["O", 0.7941, 0.6747, 0.6646], ["O", 0.194, 0.6616, 0.9066], ["La", 0.5821, 0.6308, 0.9182], ["O", 0.0367, 0.0539, 0.6637], ["O", 0.0393, 0.0167, 0.9628], ["Be", 0.2047, 0.5605, 0.773], ["La", 0.7587, 0.492, 0.696], ["O", 0.5707, 0.6409, 0.8202], ["La", 0.4448, 0.9015, 0.7723], ["O", 0.6697, 0.3325, 0.963], ["La", 0.5029, 0.3192, 0.8775], ["Be", 0.9801, 0.8645, 0.8905], ["Be", 0.6551, 0.4581, 0.9514], ["La", 0.146, 0.4008, 0.9155], ["O", 0.0736, 0.6701, 0.8077], ["O", 0.3273, 0.6415, 0.7969], ["Be", 0.4496, 0.4671, 0.8142], ["La", 0.1888, 0.0036, 0.8275], ["La", 0.8579, 0.9928, 0.9291], ["O", 0.6851, 0.074, 0.7757], ["O", 0.7208, 0.0299, 0.8946], ["O", 0.0802, 0.4372, 0.7901], ["O", 0.029, 0.1594, 0.7666], ["Be", 0.5263, 0.2431, 0.735], ["O", 0.6313, 0.8249, 0.958], ["O", 0.1652, 0.9015, 0.6596], ["O", 0.1576, 0.989, 0.7079], ["O", 0.1694, 0.792, 0.9594], ["O", 0.4159, 0.7552, 0.7121], ["O", 0.8798, 0.3334, 0.7009], ["O", 0.5351, 0.3337, 0.7634], ["Be", 0.6446, 0.5612, 0.8366], ["O", 0.8269, 0.7902, 0.9009], ["O", 0.2794, 0.6692, 0.6624], ["Be", 0.8332, 0.3554, 0.7355], ["Be", 0.1393, 0.8521, 0.6917], ["O", 0.9112, 0.3692, 0.9038], ["Be", 0.4075, 0.5958, 0.7727], ["O", 0.5467, 0.402, 0.8253], ["Be", 0.399, 0.7956, 0.6788], ["O", 0.0606, 0.5237, 0.9572], ["O", 0.8872, 0.194, 0.6599], ["Be", 0.2619, 0.5388, 0.8244], ["O", 0.5049, 0.3355, 0.7054], ["Be", 0.7968, 0.1176, 0.7505], ["Be", 0.3662, 0.3578, 0.9472], ["O", 0.6244, 0.2925, 0.6615], ["Be", 0.9356, 0.3471, 0.6703], ["O", 0.6684, 0.953, 0.8268], ["Be", 0.135, 0.7451, 0.8835], ["O", 0.108, 0.1481, 0.9162], ["La", 0.9196, 0.5841, 0.9213], ["O", 0.2741, 0.2232, 0.742], ["O", 0.8618, 0.4435, 0.8168], ["O", 0.7591, 0.0172, 0.7238], ["Be", 0.3945, 0.3289, 0.7639], ["O", 0.2009, 0.3236, 0.9607], ["La", 0.2825, 0.9909, 0.9311], ["La", 0.6256, 0.2589, 0.8021], ["O", 0.4945, 0.9771, 0.9581], ["La", 0.3371, 0.4196, 0.6982], ["La", 0.8671, 0.9013, 0.7053], ["Be", 0.1198, 0.7513, 0.7776], ["Be", 0.5389, 0.7324, 0.7261], ["Be", 0.9907, 0.277, 0.7798], ["O", 0.625, 0.6726, 0.7101], ["O", 0.1706, 0.1929, 0.8155], ["La", 0.5196, 0.9727, 0.8608], ["Be", 0.9034, 0.5955, 0.8323], ["O", 0.7904, 0.6169, 0.9597], ["O", 0.6742, 0.2614, 0.7298], ["La", 0.69, 0.1955, 0.9257], ["Be", 0.1996, 0.6715, 0.9471], ["Be", 0.0116, 0.3416, 0.719], ["O", 0.4361, 0.6981, 0.8731], ["O", 0.0708, 0.2359, 0.7103], ["Be", 0.1236, 0.5984, 0.6797]]}, "definitions": "The barrier for holes is the channel's valence edge less the insulator's, and that for electrons is the insulator's conduction edge less the channel's. By our own rule, the glass's valence edge passes over one filled level for every 20 anions, which in oxides usually puts it 0.2 to 0.7 eV under the highest, and with nitrogen can put it further. Its conduction edge passes over up to as many empty levels that are spread over fewer than ten atoms.", "run_times": ["r²SCAN and HSE06 on the channel's crystal (4 atoms): 11 s on 16 vCPUs (Intel Xeon).", "melt, quench and vibrations of the glass with PET-MAD, 6 runs (129 atoms): 2,774 to 3,009 s each on 4 vCPUs (AMD EPYC).", "r²SCAN relaxation of the glass in the DFT code, 6 runs (129 atoms): 213 to 464 s each on 16 vCPUs (AMD EPYC, Intel Xeon).", "levels of the glass in the DFT code, once with HSE06 and twice with dielectric-dependent PBE0, 6 runs (129 atoms): 229 to 921 s each on 16 vCPUs (AMD EPYC, Intel Xeon).", "melt and quench of the insulator on the channel with PET-MAD, 10 runs (306 atoms): 874 to 2,313 s each on 16 vCPUs (AMD EPYC, Intel Xeon).", "r²SCAN relaxation of the stack in the DFT code, 10 runs (396 atoms): 317 to 1,537 s each on 16 vCPUs (AMD EPYC, Intel Xeon)."]}